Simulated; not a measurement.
{"material": "HfO2 with Ti on 6.25% of the cation sites, as a (001) film at +3% biaxial strain", "wanted": "its permittivity, stiffness and piezoelectric constants", "series": ["Fluorite oxides with 2 Ti on cation sites, in a cell of 32 formula units, as a (001) film at +3% strain: the host changes", "HfO2 with 2 X on cation sites, in a cell of 32 formula units, as a (001) film at +3% strain: the element X changes", "HfO2 with 2 Ti on cation sites, in a cell of 32 formula units, as a (001) film: the strain changes"], "method": "Plane-wave PAW DFT in our DFT code, at 0 K, in a neutral periodic cell of 32 formula units, Hf30Ti2O64, with a smooth cutoff centred at 570 eV (510 in HSE06). Structures were searched with the learned potential PET-MAD, and relaxed on the forces of r²SCAN+rVV10. The cations are in one fixed quasi-random arrangement. The search for the tetragonal phase leans against forms in which Hf and Zr lose their eighth bond, so such a form can lie lower. The film is a bulk cell with no surfaces, whose plane is held at this strain from the same composition's stress-free polar phase (positive is tensile). It can stretch and shear out of that plane. The other phases are clamped to that plane, each in the lowest of the orientations that fit it best. One that wasn't found may last in an orientation that fits less well. Values in r²SCAN, PBEsol and LDA are each relaxed again in that functional, on its own lattice. Gaps are between the last filled and the first empty level on four k-points that include Γ, after a search for lower electronic states, and HSE06's are on the r²SCAN+rVV10 structures. Optical permittivities and Born charges are by perturbation theory, on k-points that our DFT code refines. The ions' harmonic response, the stiffness and the Berry phases are by finite differences on the k-point (¼, ¼, ¼).", "definitions": "Permittivities are relative and at fixed strain, stiffnesses are at fixed field, and piezoelectric constants are the proper ones. All are those of one domain, with no part from moving walls, hopping defects or a change of phase. Axes 1, 2 and 3 are x, y and z, which lie along or near each cell's a, b and c. In the polar phase a is the long axis, and c points along the polarisation as counted from the fluorite structure. The tetragonal phase has a cell like the fluorite's, and its fourfold axis is that of its largest shift, which is usually a. d33f is along the normal of the film, with the plane across it clamped. A mean is a third of the trace. Stiffnesses are the slopes of the stress in the strained state, and C13 is that of σ3. The effective polar frequency is that at which one vibration with all the Born charges' strength would give the ions' part of the permittivity. The shifts are means along axis 3, for a field or a strain along it, and linearity is tested only there. Coordinations are Hoppe's effective ones.", "known_errors": ["Mean errors of r²SCAN+rVV10 against measurements at room temperature, with marks that were set beforehand: monoclinic and polar fluorites' static permittivity, 17% on 4 values (mark 25%); bulk yttria-stabilised zirconia's static permittivity, 21% on 4 values (mark 20%) and 44% on 1 change with doping, which misses; doped tetragonal and cubic films' static permittivity, 41% on 6 values (mark 25%), which misses; yttria-stabilised zirconia's optical permittivity, 9% on 1 value (mark 10%).", "For HfO2 and its alloys alone, the sizes were off by these amounts: static permittivity −31 to +145% (8 values).", "For ZrO2 and its alloys alone, the sizes were off by these amounts: static permittivity −11 to +27% (6 values); optical permittivity +9% (1 value).", "Laboratories differ by up to about half on these permittivities. Stiffnesses, piezoelectric constants, strained films and uncompensated vacancies weren't checked against measurements.", "Against denser k-meshes, in one or two doped cells, the semilocal permittivities, stiffnesses and e33 moved by 0.2% at most, and the shears' e by under 2%, but the one k-point splits tetragonal HfO2's two equal principal values by up to 6%.", "In 16 polar cells VASP, along our DFT code's patterns of shifts, differed on average by 2.9% in the ions' part of ε33, 3.7% in e33 and 0.6% in C33.", "In 3 doped hafnias, the standard deviation between two or three quasi-random arrangements was 0 to 2% in the monoclinic phase's mean static permittivity, 1 to 5% in the polar one's, 18 to 39% in the tetragonal one's and 7 to 43% in e33.", "In 5 doped zirconias, the standard deviation between two or three quasi-random arrangements was 0 to 1% in the monoclinic phase's mean static permittivity, 1 to 10% in the polar one's, 2 to 7% in the tetragonal one's and 3 to 32% in e33."], "phases": {"polar orthorhombic (Pca2₁)": {"not_found": "It distorted past our own limits for counting it as that phase, or changed its variant. It ended 0.33 Å rms from the pure polar phase, with 8 atoms over 0.7 Å from its sites, and 45% of the way to the monoclinic phase."}, "tetragonal (P4₂/nmc)": {"not_found": "It relaxed to a structure nearer to the monoclinic phase. It ended 0.06 Å rms from the pure monoclinic phase, with 0 atoms over 0.7 Å from its sites, and 8% of the way to the Pbcn phase."}, "monoclinic (P2₁/c)": {"orientation": "It has its long axis (when stress-free) in the film's plane and its twofold axis in the film's plane.", "mean_static_permittivity": {"r²SCAN+rVV10": 19.0, "r²SCAN": 19.5, "PBEsol": 19.8, "LDA": 18.8}, "static_permittivity_normal_to_the_film": {"r²SCAN+rVV10": 21.4, "r²SCAN": 22.0, "PBEsol": 22.5, "LDA": 21.3}, "static_permittivity's_principal_values": {"r²SCAN+rVV10": [15.6, 19.7, 21.6], "r²SCAN": [16.0, 20.3, 22.3], "PBEsol": [16.4, 20.4, 22.6], "LDA": [15.6, 19.3, 21.4]}, "mean_optical_permittivity": {"r²SCAN+rVV10": 4.68, "r²SCAN": 4.65, "PBEsol": 5.07, "LDA": 5.1}, "gap_eV": {"r²SCAN+rVV10": 3.38, "r²SCAN": 3.4, "PBEsol": 3.0, "LDA": 2.99, "HSE06": 4.65}, "lattice_constants_A": {"r²SCAN+rVV10": [5.379, 5.148, 5.058], "r²SCAN": [5.399, 5.161, 5.071], "PBEsol": [5.375, 5.148, 5.058], "LDA": [5.325, 5.107, 5.014]}, "what_explains_them_in_r²SCAN+rVV10": {"angles_deg": [90.0, 99.5, 90.0], "volume_per_cation_site_A3": 34.53, "density_g_per_cm3": 9.729, "by_element": {"Ti": {"coordination": 5.4, "bond_A": 1.997, "bader_charge_e": 2.35, "mean_born_charge_e": 5.05, "shift_against_O_pm_per_MV_per_cm": 1.08}, "Hf": {"coordination": 6.6, "bond_A": 2.128, "bader_charge_e": 2.72, "mean_born_charge_e": 5.15, "shift_against_O_pm_per_MV_per_cm": 0.61}, "O": {"coordination": 3.4, "bond_A": 2.122, "bader_charge_e": -1.35, "mean_born_charge_e": -2.57}}, "mean_stress_in_the_plane_GPa": 4.0, "effective_polar_frequency_per_cm": 331, "ions'_part_of_the_permittivity_33": {"linear": 16.7, "between fields of ±1 MV/cm": 16.7}}}}, "r²SCAN+rVV10_structure_of_the_monoclinic_phase": {"cell_A": [[10.757, 0.0, 0.0], [0.0, 10.297, 0.0], [-1.678, -0.001, 9.976]], "fractional_positions": {"Ti": "0.9781 0.0244 0.0035; 0.2279 0.2251 0.5027", "Hf": "0.9786 0.5203 0.0134; 0.0206 0.2677 0.2357; 0.0180 0.7744 0.2319; 0.9815 0.0225 0.5130; 0.9789 0.5216 0.5115; 0.0208 0.2709 0.7340; 0.0203 0.7715 0.7371; 0.2300 0.2266 0.0148; 0.2282 0.7281 0.0106; 0.2668 0.9796 0.2343; 0.2695 0.4781 0.2368; 0.2270 0.7282 0.5115; 0.2705 0.9807 0.7335; 0.2670 0.4737 0.7328; 0.4793 0.0196 0.0122; 0.4774 0.5197 0.0116; 0.5207 0.2703 0.2361; 0.5183 0.7712 0.2375; 0.4798 0.0204 0.5145; 0.4776 0.5189 0.5128; 0.5180 0.2682 0.7350; 0.5187 0.7689 0.7356; 0.7312 0.2268 0.0126; 0.7285 0.7275 0.0136; 0.7719 0.9774 0.2349; 0.7697 0.4779 0.2359; 0.7297 0.2274 0.5126; 0.7287 0.7280 0.5136; 0.7710 0.9774 0.7383; 0.7695 0.4770 0.7365", "O": "0.1398 0.1252 0.1539; 0.1131 0.3788 0.1019; 0.1364 0.6232 0.1506; 0.1068 0.8867 0.0941; 0.0566 0.1633 0.4098; 0.2004 0.3342 0.3487; 0.0496 0.6633 0.4057; 0.1961 0.8396 0.3399; 0.1413 0.1258 0.6470; 0.1099 0.3795 0.5987; 0.1357 0.6225 0.6509; 0.1123 0.8799 0.5980; 0.0486 0.1537 0.9109; 0.1946 0.3360 0.8440; 0.0492 0.6622 0.9075; 0.1979 0.8376 0.8401; 0.3881 0.1270 0.1517; 0.3617 0.3696 0.0979; 0.3857 0.6269 0.1511; 0.3596 0.8708 0.0984; 0.2975 0.0939 0.4114; 0.4475 0.4118 0.3403; 0.2994 0.5869 0.4070; 0.4444 0.9133 0.3418; 0.3898 0.1236 0.6528; 0.3558 0.3627 0.5938; 0.3853 0.6247 0.6508; 0.3617 0.8692 0.5965; 0.3013 0.0875 0.9074; 0.4454 0.4091 0.8394; 0.2987 0.5853 0.9066; 0.4474 0.9101 0.8413; 0.6393 0.1210 0.1513; 0.6120 0.3772 0.0967; 0.6355 0.6207 0.1519; 0.6105 0.8770 0.0981; 0.5516 0.1603 0.4075; 0.6972 0.3377 0.3419; 0.5494 0.6618 0.4088; 0.6968 0.8389 0.3427; 0.6392 0.1199 0.6516; 0.6100 0.3767 0.5977; 0.6362 0.6198 0.6514; 0.6118 0.8775 0.5982; 0.5534 0.1585 0.9068; 0.6979 0.3350 0.8409; 0.5498 0.6601 0.9070; 0.6977 0.8360 0.8414; 0.8926 0.1232 0.1466; 0.8624 0.3690 0.0983; 0.8862 0.6269 0.1513; 0.8604 0.8691 0.0980; 0.8050 0.0906 0.4058; 0.9482 0.4109 0.3410; 0.7996 0.5870 0.4075; 0.9479 0.9118 0.3430; 0.8892 0.1267 0.6522; 0.8617 0.3700 0.5981; 0.8864 0.6278 0.6517; 0.8634 0.8711 0.6018; 0.8066 0.0849 0.9101; 0.9477 0.4089 0.8430; 0.8003 0.5855 0.9082; 0.9503 0.9145 0.8490"}}, "run_times": ["one phase's search with PET-MAD, and its r²SCAN+rVV10 relaxations in our DFT code, 3 runs (96 atoms): 227 to 421 s each on 4 vCPUs (AMD EPYC).", "one phase's search with PET-MAD, and its r²SCAN+rVV10 relaxations in our DFT code, 3 runs (96 atoms): 167 to 474 s each on 8 vCPUs (AMD EPYC).", "one phase's r²SCAN+rVV10 relaxations in our DFT code as a clamped film, with starts and steps from PET-MAD, 3 runs (96 atoms): 264 to 565 s each on 8 vCPUs (Intel Xeon).", "r²SCAN+rVV10 relaxations and responses to fields and strains, for 1 phase, in our DFT code (96 atoms): 963 s on 16 vCPUs (AMD EPYC).", "the phases relaxed again in r²SCAN, in our DFT code, with steps from PET-MAD (96 atoms): 113 s on 8 vCPUs (Intel Xeon).", "r²SCAN relaxations and responses to fields and strains, for 1 phase, in our DFT code (96 atoms): 1,074 s on 16 vCPUs (Intel Xeon).", "the phases relaxed again in PBEsol, in our DFT code, with steps from PET-MAD (96 atoms): 93 s on 8 vCPUs (Intel Xeon).", "PBEsol relaxations and responses to fields and strains, for 1 phase, in our DFT code (96 atoms): 394 s on 16 vCPUs (AMD EPYC).", "the phases relaxed again in LDA, in our DFT code, with steps from PET-MAD (96 atoms): 162 s on 8 vCPUs (Intel Xeon).", "LDA relaxations and responses to fields and strains, for 1 phase, in our DFT code (96 atoms): 634 s on 16 vCPUs (Intel Xeon).", "HSE06 single points in our DFT code, with a search for lower electronic states (96 atoms): 276 s on 16 vCPUs (AMD EPYC)."]}